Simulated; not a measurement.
{"series": "H beside O on the N site of GaN in a stack of Al₂O₃ on GaN(0001), by its depth at interface 1, the Ga face, (0001), of GaN under Al₂O₃", "what_changes": "its depth, and with it the local bonds and strain, which differ from site to site", "about": "These values are gathered from the members' own records, and the series may have further members that aren't given here. A pair of members is compared in the methods that have both. The methods disagree on it if two put it in opposite orders, each by more than any stated margin, and it's otherwise too close to tell if one is within that margin. Signs are counted likewise. A percentage is null where the mean size is within the margin. Agreement between methods doesn't show that they're right.", "quantities": [{"quantity": "the binding energy against the free atoms or radicals, in eV, with the Fermi level at mid-gap in GaN", "methods_and_checks": ["Plane-wave PAW DFT, with waves that fade out about a cutoff of 510 eV and end at 561, the one k-point (¼, ¼, ¼) and 0.01 eV of Gaussian smearing. The meta-GGA r²SCAN and the screened hybrid HSE06 each relaxed all the atoms, at a fixed lattice. The learned potential PET-MAD proposed the forms. Each defect is in its lowest held charge, and a group such as OH is whole unless a note says otherwise. A layer's band edges are calculated apart, in the same functional on a k-mesh, and lined up by the potential at its inner atoms. They are the bulk material's, and lack a thin layer's confinement, though a monolayer's are those of the lone sheet. A crystal's have r²SCAN's shift from spin–orbit coupling, which nothing else has, and a glass's lie in the tails of its bands. Against 10 measured activation energies of H₂'s reaction with dangling bonds and of the H's loss, with zero-point terms, HSE06 was 0.35 eV off on average (16% of their size). That missed our marks, but beat predicting no change between like cases. The others' mean misses were: HISS 0.36 eV (17%), r²SCAN 0.39 eV (18%). At the Si and Ge of a channel, its barriers counted from H₂ in the gas were on average 0.33 eV too low (21%), and its energies to free an H atom 0.48 eV too high (18%). Some of the measured barriers count from H₂ dissolved in the oxide, which could move that first error by 0.1 eV (6%) either way. Those are all in Si, SiGe, SiC or SiO₂, and no other material's, passivant's or step's energy was checked. r²SCAN's anharmonic X–H stretches were on average 2.6% from 12 measured ones, some of them on free surfaces. That failed our check, as it did no better between like cases than predicting no change. Against 10 measured levels of dangling bonds at Si and SiC under SiO₂, HSE06 was 0.58 eV off on average (28% of the gap). That failed our check, as it did no better between like cases than predicting no change. On Si its +1/0 levels were on average 0.31 eV too low (28%), and its 0/−1 levels 0.13 eV too high (12%). On SiC those of a C adatom over a second-layer C, which may not be the measured centre, were 2.01 eV too high (62%). On the hollow site, which was tried afterwards, its +1/0 level was 0.43 eV too low (13%), and its 0/−1 level 0.92 eV too high (28%). Against 46 measured levels of main-group defects in bulk crystals, placed in the middle of such stacks' channels, HSE06 gave a value for 43, and was 0.13 eV off on average (7% of the gap). That missed our marks, but beat predicting no change between like cases. Against 24 measured levels of transition metals placed likewise, HSE06 was 0.18 eV off on average (13% of the gap). That passed our check. Against 9 measured levels in insulators, which are less surely assigned, HSE06 gave a value for 7, and was 0.54 eV off on average (8% of the insulator's calculated gap), mostly too low. That missed our marks, but beat predicting no change between like cases. Against 36 measured valence offsets at insulators, HSE06 was 0.73 eV off on average (36% of their size), mostly too low. That missed our marks, but beat predicting no change between like cases. HSE06's isotropic hyperfine couplings were a median of 22% from 9 measured ones. That missed our marks, but beat predicting no change between like cases. For Al₂O₃ on GaN(0001), the HSE06 barrier for holes from GaN into amorphous Al₂O₃, at its (0001) face, is 0.65 eV (60%) under the median of 5 laboratories' measurements, which span 1.4 eV. For Al₂O₃ on GaN(0001), the HSE06 barrier for holes from GaN into amorphous Al₂O₃, at its (000-1) face, is 0.56 eV (28%) under one laboratory's measurement. For Al₂O₃ on GaN(0001), the HSE06 barrier for electrons from GaN into amorphous Al₂O₃, at its (0001) face, is 0.40 eV (18%) under one laboratory's measurement. On Al₂O₃ on GaN(0001): The disorder of so small a cell leaves a built-in field of about 0.9 V/nm in the film, in HSE06, which shifts its levels with depth. The Al₂O₃ has partly ordered, following the crystal, with its O in five planes, so it is no true glass, though its band edges are taken as the glass's."], "members": [{"member": "at a depth of 0.9 Å (N124, which was bonded to four Ga)", "note": "At mid-gap HSE06 has the charge +1 when bare, and +2 with the passivant. ", "HSE06": 2.27, "HISS": 2.21, "r²SCAN": 2.17}, {"member": "at a depth of 4.1 Å (N93, which was bonded to four Ga)", "note": "At mid-gap HSE06 has the charge +1 when bare, and +2 with the passivant. In HSE06's charge +2 and 0 the passivant isn't bonded to O286, as it is in the rest. A level between the two sorts moves the passivant, which may have a barrier. ", "HSE06": 1.86, "HISS": 1.89, "r²SCAN": 1.73}, {"member": "at a depth of 6.7 Å (N64, which was bonded to four Ga)", "note": "At mid-gap HSE06 has the charge +1 when bare, and +2 with the passivant. In HSE06's charge +2 and 0 the passivant isn't bonded to O286, as it is in the rest. A level between the two sorts moves the passivant, which may have a barrier. With the passivant: In charge +1 the atoms ended in different forms in HSE06 and r²SCAN, so part of their difference is one of structure.", "HSE06": 1.13, "HISS": 1.07, "r²SCAN": 1.02}], "agreement": {"margin": 0.05, "all methods": {"on_each_member's_sign": {"agree": 3, "disagree": 0}, "on_each_pair's_order": {"agree": 3, "disagree": 0}}, "HISS against HSE06": {"on_each_member's_sign": {"agree": 3, "disagree": 0}, "on_each_pair's_order": {"agree": 3, "disagree": 0}, "mean_difference": -0.03, "mean_absolute_difference_as_percent_of_the_mean_size": 2.9, "mean_absolute_difference_in_changes_between_members_as_percent_of_their_mean_size": 7.9}, "r²SCAN against HSE06": {"on_each_member's_sign": {"agree": 3, "disagree": 0}, "on_each_pair's_order": {"agree": 3, "disagree": 0}, "mean_difference": -0.113, "mean_absolute_difference_as_percent_of_the_mean_size": 6.5, "mean_absolute_difference_in_changes_between_members_as_percent_of_their_mean_size": 2.6}}}, {"quantity": "the energy that passivation takes up, in eV, with atoms exchanged with their elements and the Fermi level at mid-gap in GaN", "methods_and_checks": ["Plane-wave PAW DFT, with waves that fade out about a cutoff of 510 eV and end at 561, the one k-point (¼, ¼, ¼) and 0.01 eV of Gaussian smearing. The meta-GGA r²SCAN and the screened hybrid HSE06 each relaxed all the atoms, at a fixed lattice. The learned potential PET-MAD proposed the forms. Each defect is in its lowest held charge, and a group such as OH is whole unless a note says otherwise. A layer's band edges are calculated apart, in the same functional on a k-mesh, and lined up by the potential at its inner atoms. They are the bulk material's, and lack a thin layer's confinement, though a monolayer's are those of the lone sheet. A crystal's have r²SCAN's shift from spin–orbit coupling, which nothing else has, and a glass's lie in the tails of its bands. Against 10 measured activation energies of H₂'s reaction with dangling bonds and of the H's loss, with zero-point terms, HSE06 was 0.35 eV off on average (16% of their size). That missed our marks, but beat predicting no change between like cases. The others' mean misses were: HISS 0.36 eV (17%), r²SCAN 0.39 eV (18%). At the Si and Ge of a channel, its barriers counted from H₂ in the gas were on average 0.33 eV too low (21%), and its energies to free an H atom 0.48 eV too high (18%). Some of the measured barriers count from H₂ dissolved in the oxide, which could move that first error by 0.1 eV (6%) either way. Those are all in Si, SiGe, SiC or SiO₂, and no other material's, passivant's or step's energy was checked. r²SCAN's anharmonic X–H stretches were on average 2.6% from 12 measured ones, some of them on free surfaces. That failed our check, as it did no better between like cases than predicting no change. Against 10 measured levels of dangling bonds at Si and SiC under SiO₂, HSE06 was 0.58 eV off on average (28% of the gap). That failed our check, as it did no better between like cases than predicting no change. On Si its +1/0 levels were on average 0.31 eV too low (28%), and its 0/−1 levels 0.13 eV too high (12%). On SiC those of a C adatom over a second-layer C, which may not be the measured centre, were 2.01 eV too high (62%). On the hollow site, which was tried afterwards, its +1/0 level was 0.43 eV too low (13%), and its 0/−1 level 0.92 eV too high (28%). Against 46 measured levels of main-group defects in bulk crystals, placed in the middle of such stacks' channels, HSE06 gave a value for 43, and was 0.13 eV off on average (7% of the gap). That missed our marks, but beat predicting no change between like cases. Against 24 measured levels of transition metals placed likewise, HSE06 was 0.18 eV off on average (13% of the gap). That passed our check. Against 9 measured levels in insulators, which are less surely assigned, HSE06 gave a value for 7, and was 0.54 eV off on average (8% of the insulator's calculated gap), mostly too low. That missed our marks, but beat predicting no change between like cases. Against 36 measured valence offsets at insulators, HSE06 was 0.73 eV off on average (36% of their size), mostly too low. That missed our marks, but beat predicting no change between like cases. HSE06's isotropic hyperfine couplings were a median of 22% from 9 measured ones. That missed our marks, but beat predicting no change between like cases. For Al₂O₃ on GaN(0001), the HSE06 barrier for holes from GaN into amorphous Al₂O₃, at its (0001) face, is 0.65 eV (60%) under the median of 5 laboratories' measurements, which span 1.4 eV. For Al₂O₃ on GaN(0001), the HSE06 barrier for holes from GaN into amorphous Al₂O₃, at its (000-1) face, is 0.56 eV (28%) under one laboratory's measurement. For Al₂O₃ on GaN(0001), the HSE06 barrier for electrons from GaN into amorphous Al₂O₃, at its (0001) face, is 0.40 eV (18%) under one laboratory's measurement. On Al₂O₃ on GaN(0001): The disorder of so small a cell leaves a built-in field of about 0.9 V/nm in the film, in HSE06, which shifts its levels with depth. The Al₂O₃ has partly ordered, following the crystal, with its O in five planes, so it is no true glass, though its band edges are taken as the glass's."], "members": [{"member": "at a depth of 0.9 Å (N124, which was bonded to four Ga)", "note": "At mid-gap HSE06 has the charge +1 when bare, and +2 with the passivant. ", "HSE06": -0.01, "HISS": 0.05, "r²SCAN": 0.17}, {"member": "at a depth of 4.1 Å (N93, which was bonded to four Ga)", "note": "At mid-gap HSE06 has the charge +1 when bare, and +2 with the passivant. In HSE06's charge +2 and 0 the passivant isn't bonded to O286, as it is in the rest. A level between the two sorts moves the passivant, which may have a barrier. ", "HSE06": 0.4, "HISS": 0.38, "r²SCAN": 0.6}, {"member": "at a depth of 6.7 Å (N64, which was bonded to four Ga)", "note": "At mid-gap HSE06 has the charge +1 when bare, and +2 with the passivant. In HSE06's charge +2 and 0 the passivant isn't bonded to O286, as it is in the rest. A level between the two sorts moves the passivant, which may have a barrier. With the passivant: In charge +1 the atoms ended in different forms in HSE06 and r²SCAN, so part of their difference is one of structure.", "HSE06": 1.14, "HISS": 1.19, "r²SCAN": 1.31}], "agreement": {"margin": 0.05, "all methods": {"on_each_member's_sign": {"agree": 2, "disagree": 0, "too_close_to_tell": 1}, "on_each_pair's_order": {"agree": 3, "disagree": 0}}, "HISS against HSE06": {"on_each_member's_sign": {"agree": 2, "disagree": 0, "too_close_to_tell": 1}, "on_each_pair's_order": {"agree": 3, "disagree": 0}, "mean_difference": 0.03, "mean_absolute_difference_as_percent_of_the_mean_size": 8.4, "mean_absolute_difference_in_changes_between_members_as_percent_of_their_mean_size": 7.0}, "r²SCAN against HSE06": {"on_each_member's_sign": {"agree": 2, "disagree": 0, "too_close_to_tell": 1}, "on_each_pair's_order": {"agree": 3, "disagree": 0}, "mean_difference": 0.183, "mean_absolute_difference_as_percent_of_the_mean_size": 35.5, "mean_absolute_difference_in_changes_between_members_as_percent_of_their_mean_size": 2.6}}}, {"quantity": "the level +2/0 with the passivant, in eV over the valence edge of GaN", "methods_and_checks": ["Plane-wave PAW DFT, with waves that fade out about a cutoff of 510 eV and end at 561, the one k-point (¼, ¼, ¼) and 0.01 eV of Gaussian smearing. The meta-GGA r²SCAN and the screened hybrid HSE06 each relaxed all the atoms, at a fixed lattice. The learned potential PET-MAD proposed the forms. Each defect is in its lowest held charge, and a group such as OH is whole unless a note says otherwise. A layer's band edges are calculated apart, in the same functional on a k-mesh, and lined up by the potential at its inner atoms. They are the bulk material's, and lack a thin layer's confinement, though a monolayer's are those of the lone sheet. A crystal's have r²SCAN's shift from spin–orbit coupling, which nothing else has, and a glass's lie in the tails of its bands. Against 10 measured activation energies of H₂'s reaction with dangling bonds and of the H's loss, with zero-point terms, HSE06 was 0.35 eV off on average (16% of their size). That missed our marks, but beat predicting no change between like cases. The others' mean misses were: HISS 0.36 eV (17%), r²SCAN 0.39 eV (18%). At the Si and Ge of a channel, its barriers counted from H₂ in the gas were on average 0.33 eV too low (21%), and its energies to free an H atom 0.48 eV too high (18%). Some of the measured barriers count from H₂ dissolved in the oxide, which could move that first error by 0.1 eV (6%) either way. Those are all in Si, SiGe, SiC or SiO₂, and no other material's, passivant's or step's energy was checked. r²SCAN's anharmonic X–H stretches were on average 2.6% from 12 measured ones, some of them on free surfaces. That failed our check, as it did no better between like cases than predicting no change. Against 10 measured levels of dangling bonds at Si and SiC under SiO₂, HSE06 was 0.58 eV off on average (28% of the gap). That failed our check, as it did no better between like cases than predicting no change. On Si its +1/0 levels were on average 0.31 eV too low (28%), and its 0/−1 levels 0.13 eV too high (12%). On SiC those of a C adatom over a second-layer C, which may not be the measured centre, were 2.01 eV too high (62%). On the hollow site, which was tried afterwards, its +1/0 level was 0.43 eV too low (13%), and its 0/−1 level 0.92 eV too high (28%). Against 46 measured levels of main-group defects in bulk crystals, placed in the middle of such stacks' channels, HSE06 gave a value for 43, and was 0.13 eV off on average (7% of the gap). That missed our marks, but beat predicting no change between like cases. Against 24 measured levels of transition metals placed likewise, HSE06 was 0.18 eV off on average (13% of the gap). That passed our check. Against 9 measured levels in insulators, which are less surely assigned, HSE06 gave a value for 7, and was 0.54 eV off on average (8% of the insulator's calculated gap), mostly too low. That missed our marks, but beat predicting no change between like cases. Against 36 measured valence offsets at insulators, HSE06 was 0.73 eV off on average (36% of their size), mostly too low. That missed our marks, but beat predicting no change between like cases. HSE06's isotropic hyperfine couplings were a median of 22% from 9 measured ones. That missed our marks, but beat predicting no change between like cases. For Al₂O₃ on GaN(0001), the HSE06 barrier for holes from GaN into amorphous Al₂O₃, at its (0001) face, is 0.65 eV (60%) under the median of 5 laboratories' measurements, which span 1.4 eV. For Al₂O₃ on GaN(0001), the HSE06 barrier for holes from GaN into amorphous Al₂O₃, at its (000-1) face, is 0.56 eV (28%) under one laboratory's measurement. For Al₂O₃ on GaN(0001), the HSE06 barrier for electrons from GaN into amorphous Al₂O₃, at its (0001) face, is 0.40 eV (18%) under one laboratory's measurement. On Al₂O₃ on GaN(0001): The disorder of so small a cell leaves a built-in field of about 0.9 V/nm in the film, in HSE06, which shifts its levels with depth. The Al₂O₃ has partly ordered, following the crystal, with its O in five planes, so it is no true glass, though its band edges are taken as the glass's."], "members": [{"member": "at a depth of 0.9 Å (N124, which was bonded to four Ga)", "HSE06": 2.61, "HISS": 3.02, "TASK": 2.27, "r²SCAN": 2.01}, {"member": "at a depth of 4.1 Å (N93, which was bonded to four Ga)", "note": "In HSE06's charge +2 and 0 the passivant isn't bonded to O286, as it is in the rest. A level between the two sorts moves the passivant, which may have a barrier. ", "HSE06": 2.52, "HISS": 3.0, "TASK": 2.03, "r²SCAN": 1.9}, {"member": "at a depth of 6.7 Å (N64, which was bonded to four Ga)", "note": "In HSE06's charge +2 and 0 the passivant isn't bonded to O286, as it is in the rest. A level between the two sorts moves the passivant, which may have a barrier. With the passivant: In charge +1 the atoms ended in different forms in HSE06 and r²SCAN, so part of their difference is one of structure.", "HSE06": 2.26, "HISS": 2.68, "TASK": 1.8, "r²SCAN": 1.65}], "agreement": {"margin": 0.05, "HISS against HSE06": {"on_each_member's_sign": {"agree": 3, "disagree": 0}, "on_each_pair's_order": {"agree": 2, "disagree": 0, "too_close_to_tell": 1}, "mean_difference": 0.437, "mean_absolute_difference_as_percent_of_the_mean_size": 17.7, "mean_absolute_difference_in_changes_between_members_as_percent_of_their_mean_size": 20.0}, "TASK against HSE06": {"on_each_member's_sign": {"agree": 3, "disagree": 0}, "on_each_pair's_order": {"agree": 3, "disagree": 0}, "mean_difference": -0.43, "mean_absolute_difference_as_percent_of_the_mean_size": 17.5, "mean_absolute_difference_in_changes_between_members_as_percent_of_their_mean_size": 42.9}, "r²SCAN against HSE06": {"on_each_member's_sign": {"agree": 3, "disagree": 0}, "on_each_pair's_order": {"agree": 3, "disagree": 0}, "mean_difference": -0.61, "mean_absolute_difference_as_percent_of_the_mean_size": 24.8, "mean_absolute_difference_in_changes_between_members_as_percent_of_their_mean_size": 5.7}}}, {"quantity": "the level +2/+1 with the passivant, in eV over the valence edge of GaN", "methods_and_checks": ["Plane-wave PAW DFT, with waves that fade out about a cutoff of 510 eV and end at 561, the one k-point (¼, ¼, ¼) and 0.01 eV of Gaussian smearing. The meta-GGA r²SCAN and the screened hybrid HSE06 each relaxed all the atoms, at a fixed lattice. The learned potential PET-MAD proposed the forms. Each defect is in its lowest held charge, and a group such as OH is whole unless a note says otherwise. A layer's band edges are calculated apart, in the same functional on a k-mesh, and lined up by the potential at its inner atoms. They are the bulk material's, and lack a thin layer's confinement, though a monolayer's are those of the lone sheet. A crystal's have r²SCAN's shift from spin–orbit coupling, which nothing else has, and a glass's lie in the tails of its bands. Against 10 measured activation energies of H₂'s reaction with dangling bonds and of the H's loss, with zero-point terms, HSE06 was 0.35 eV off on average (16% of their size). That missed our marks, but beat predicting no change between like cases. The others' mean misses were: HISS 0.36 eV (17%), r²SCAN 0.39 eV (18%). At the Si and Ge of a channel, its barriers counted from H₂ in the gas were on average 0.33 eV too low (21%), and its energies to free an H atom 0.48 eV too high (18%). Some of the measured barriers count from H₂ dissolved in the oxide, which could move that first error by 0.1 eV (6%) either way. Those are all in Si, SiGe, SiC or SiO₂, and no other material's, passivant's or step's energy was checked. r²SCAN's anharmonic X–H stretches were on average 2.6% from 12 measured ones, some of them on free surfaces. That failed our check, as it did no better between like cases than predicting no change. Against 10 measured levels of dangling bonds at Si and SiC under SiO₂, HSE06 was 0.58 eV off on average (28% of the gap). That failed our check, as it did no better between like cases than predicting no change. On Si its +1/0 levels were on average 0.31 eV too low (28%), and its 0/−1 levels 0.13 eV too high (12%). On SiC those of a C adatom over a second-layer C, which may not be the measured centre, were 2.01 eV too high (62%). On the hollow site, which was tried afterwards, its +1/0 level was 0.43 eV too low (13%), and its 0/−1 level 0.92 eV too high (28%). Against 46 measured levels of main-group defects in bulk crystals, placed in the middle of such stacks' channels, HSE06 gave a value for 43, and was 0.13 eV off on average (7% of the gap). That missed our marks, but beat predicting no change between like cases. Against 24 measured levels of transition metals placed likewise, HSE06 was 0.18 eV off on average (13% of the gap). That passed our check. Against 9 measured levels in insulators, which are less surely assigned, HSE06 gave a value for 7, and was 0.54 eV off on average (8% of the insulator's calculated gap), mostly too low. That missed our marks, but beat predicting no change between like cases. Against 36 measured valence offsets at insulators, HSE06 was 0.73 eV off on average (36% of their size), mostly too low. That missed our marks, but beat predicting no change between like cases. HSE06's isotropic hyperfine couplings were a median of 22% from 9 measured ones. That missed our marks, but beat predicting no change between like cases. For Al₂O₃ on GaN(0001), the HSE06 barrier for holes from GaN into amorphous Al₂O₃, at its (0001) face, is 0.65 eV (60%) under the median of 5 laboratories' measurements, which span 1.4 eV. For Al₂O₃ on GaN(0001), the HSE06 barrier for holes from GaN into amorphous Al₂O₃, at its (000-1) face, is 0.56 eV (28%) under one laboratory's measurement. For Al₂O₃ on GaN(0001), the HSE06 barrier for electrons from GaN into amorphous Al₂O₃, at its (0001) face, is 0.40 eV (18%) under one laboratory's measurement. On Al₂O₃ on GaN(0001): The disorder of so small a cell leaves a built-in field of about 0.9 V/nm in the film, in HSE06, which shifts its levels with depth. The Al₂O₃ has partly ordered, following the crystal, with its O in five planes, so it is no true glass, though its band edges are taken as the glass's."], "members": [{"member": "at a depth of 4.1 Å (N93, which was bonded to four Ga)", "note": "In HSE06 these two charges are never the lowest together. In HSE06's charge +2 and 0 the passivant isn't bonded to O286, as it is in the rest. A level between the two sorts moves the passivant, which may have a barrier. ", "HSE06": 3.93, "HISS": 4.45, "TASK": 3.62, "r²SCAN": 3.26}, {"member": "at a depth of 6.7 Å (N64, which was bonded to four Ga)", "note": "In HSE06 these two charges are never the lowest together. In HSE06's charge +2 and 0 the passivant isn't bonded to O286, as it is in the rest. A level between the two sorts moves the passivant, which may have a barrier. With the passivant: In charge +1 the atoms ended in different forms in HSE06 and r²SCAN, so part of their difference is one of structure.", "HSE06": 3.38, "HISS": 3.8, "TASK": 3.14, "r²SCAN": 2.69}], "agreement": {"margin": 0.05, "HISS against HSE06": {"on_each_member's_sign": {"agree": 2, "disagree": 0}, "on_each_pair's_order": {"agree": 1, "disagree": 0}, "mean_difference": 0.47, "mean_absolute_difference_as_percent_of_the_mean_size": 12.9, "mean_absolute_difference_in_changes_between_members_as_percent_of_their_mean_size": 18.2}, "TASK against HSE06": {"on_each_member's_sign": {"agree": 2, "disagree": 0}, "on_each_pair's_order": {"agree": 1, "disagree": 0}, "mean_difference": -0.275, "mean_absolute_difference_as_percent_of_the_mean_size": 7.5, "mean_absolute_difference_in_changes_between_members_as_percent_of_their_mean_size": 12.7}, "r²SCAN against HSE06": {"on_each_member's_sign": {"agree": 2, "disagree": 0}, "on_each_pair's_order": {"agree": 1, "disagree": 0}, "mean_difference": -0.68, "mean_absolute_difference_as_percent_of_the_mean_size": 18.6, "mean_absolute_difference_in_changes_between_members_as_percent_of_their_mean_size": 3.6}}}, {"quantity": "the level +1/0 with the passivant, in eV over the valence edge of GaN", "methods_and_checks": ["Plane-wave PAW DFT, with waves that fade out about a cutoff of 510 eV and end at 561, the one k-point (¼, ¼, ¼) and 0.01 eV of Gaussian smearing. The meta-GGA r²SCAN and the screened hybrid HSE06 each relaxed all the atoms, at a fixed lattice. The learned potential PET-MAD proposed the forms. Each defect is in its lowest held charge, and a group such as OH is whole unless a note says otherwise. A layer's band edges are calculated apart, in the same functional on a k-mesh, and lined up by the potential at its inner atoms. They are the bulk material's, and lack a thin layer's confinement, though a monolayer's are those of the lone sheet. A crystal's have r²SCAN's shift from spin–orbit coupling, which nothing else has, and a glass's lie in the tails of its bands. Against 10 measured activation energies of H₂'s reaction with dangling bonds and of the H's loss, with zero-point terms, HSE06 was 0.35 eV off on average (16% of their size). That missed our marks, but beat predicting no change between like cases. The others' mean misses were: HISS 0.36 eV (17%), r²SCAN 0.39 eV (18%). At the Si and Ge of a channel, its barriers counted from H₂ in the gas were on average 0.33 eV too low (21%), and its energies to free an H atom 0.48 eV too high (18%). Some of the measured barriers count from H₂ dissolved in the oxide, which could move that first error by 0.1 eV (6%) either way. Those are all in Si, SiGe, SiC or SiO₂, and no other material's, passivant's or step's energy was checked. r²SCAN's anharmonic X–H stretches were on average 2.6% from 12 measured ones, some of them on free surfaces. That failed our check, as it did no better between like cases than predicting no change. Against 10 measured levels of dangling bonds at Si and SiC under SiO₂, HSE06 was 0.58 eV off on average (28% of the gap). That failed our check, as it did no better between like cases than predicting no change. On Si its +1/0 levels were on average 0.31 eV too low (28%), and its 0/−1 levels 0.13 eV too high (12%). On SiC those of a C adatom over a second-layer C, which may not be the measured centre, were 2.01 eV too high (62%). On the hollow site, which was tried afterwards, its +1/0 level was 0.43 eV too low (13%), and its 0/−1 level 0.92 eV too high (28%). Against 46 measured levels of main-group defects in bulk crystals, placed in the middle of such stacks' channels, HSE06 gave a value for 43, and was 0.13 eV off on average (7% of the gap). That missed our marks, but beat predicting no change between like cases. Against 24 measured levels of transition metals placed likewise, HSE06 was 0.18 eV off on average (13% of the gap). That passed our check. Against 9 measured levels in insulators, which are less surely assigned, HSE06 gave a value for 7, and was 0.54 eV off on average (8% of the insulator's calculated gap), mostly too low. That missed our marks, but beat predicting no change between like cases. Against 36 measured valence offsets at insulators, HSE06 was 0.73 eV off on average (36% of their size), mostly too low. That missed our marks, but beat predicting no change between like cases. HSE06's isotropic hyperfine couplings were a median of 22% from 9 measured ones. That missed our marks, but beat predicting no change between like cases. For Al₂O₃ on GaN(0001), the HSE06 barrier for holes from GaN into amorphous Al₂O₃, at its (0001) face, is 0.65 eV (60%) under the median of 5 laboratories' measurements, which span 1.4 eV. For Al₂O₃ on GaN(0001), the HSE06 barrier for holes from GaN into amorphous Al₂O₃, at its (000-1) face, is 0.56 eV (28%) under one laboratory's measurement. For Al₂O₃ on GaN(0001), the HSE06 barrier for electrons from GaN into amorphous Al₂O₃, at its (0001) face, is 0.40 eV (18%) under one laboratory's measurement. On Al₂O₃ on GaN(0001): The disorder of so small a cell leaves a built-in field of about 0.9 V/nm in the film, in HSE06, which shifts its levels with depth. The Al₂O₃ has partly ordered, following the crystal, with its O in five planes, so it is no true glass, though its band edges are taken as the glass's."], "members": [{"member": "at a depth of 4.1 Å (N93, which was bonded to four Ga)", "note": "In HSE06 these two charges are never the lowest together. In HSE06's charge +2 and 0 the passivant isn't bonded to O286, as it is in the rest. A level between the two sorts moves the passivant, which may have a barrier. ", "HSE06": 1.11, "HISS": 1.55, "TASK": 0.43, "r²SCAN": 0.55}, {"member": "at a depth of 6.7 Å (N64, which was bonded to four Ga)", "note": "In HSE06 these two charges are never the lowest together. In HSE06's charge +2 and 0 the passivant isn't bonded to O286, as it is in the rest. A level between the two sorts moves the passivant, which may have a barrier. With the passivant: In charge +1 the atoms ended in different forms in HSE06 and r²SCAN, so part of their difference is one of structure.", "HSE06": 1.13, "HISS": 1.55, "TASK": 0.46, "r²SCAN": 0.61}], "agreement": {"margin": 0.05, "HISS against HSE06": {"on_each_member's_sign": {"agree": 2, "disagree": 0}, "on_each_pair's_order": {"agree": 0, "disagree": 0, "too_close_to_tell": 1}, "mean_difference": 0.43, "mean_absolute_difference_as_percent_of_the_mean_size": 38.4, "mean_absolute_difference_in_changes_between_members_as_percent_of_their_mean_size": null}, "TASK against HSE06": {"on_each_member's_sign": {"agree": 2, "disagree": 0}, "on_each_pair's_order": {"agree": 0, "disagree": 0, "too_close_to_tell": 1}, "mean_difference": -0.675, "mean_absolute_difference_as_percent_of_the_mean_size": 60.3, "mean_absolute_difference_in_changes_between_members_as_percent_of_their_mean_size": null}, "r²SCAN against HSE06": {"on_each_member's_sign": {"agree": 2, "disagree": 0}, "on_each_pair's_order": {"agree": 0, "disagree": 0, "too_close_to_tell": 1}, "mean_difference": -0.54, "mean_absolute_difference_as_percent_of_the_mean_size": 48.2, "mean_absolute_difference_in_changes_between_members_as_percent_of_their_mean_size": null}}}]}